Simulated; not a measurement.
{"material": "amorphous Ge₃₀Sb₁₅Se₃₇Te₁₈", "nominal_atomic_percent": {"Ge": 30.0, "Sb": 15.0, "Se": 37.0, "Te": 18.0}, "how_its_cells_were_made": "A learned potential (a NEP) cooled 6 melts of about 100 atoms (starting temperature 1200 K) at 0.7 K/ps, under 0.3 GPa, and another, PET-MAD, annealed them. VASP, in r²SCAN+rVV10 without spin, then relaxed each glass's atoms and volume at 0 K. The melts were cooled under a load, which was chosen to bring six trial glasses near their measured densities. So fast a quench leaves more disorder than a real glass has, and the composition may really crystallise or unmix.", "cell": "Number 1 of 6. One cell's values scatter about the glass's.", "atoms_in_the_cell": {"Ge": 29, "Sb": 14, "Se": 36, "Te": 18}, "structure": {"method": "A learned potential's quench, last relaxed in r²SCAN+rVV10 by our DFT code.", "cubic_cell_side_angstrom": 14.28, "positions_angstrom": {"Ge": [[6.35, 8.89, 6.38], [3.87, 8.04, 12.07], [12.47, 13.98, 1.54], [9.09, 4.36, 11.2], [5.38, 13.11, 3.43], [9.61, 9.05, 4.23], [0.5, 9.35, 13.14], [6.94, 6.19, 4.17], [2.17, 10.66, 10.22], [10.53, 13.81, 8.33], [13.66, 3.47, 11.14], [12.47, 1.43, 5.77], [10.89, 11.33, 13.98], [4.2, 2.65, 7.41], [13.62, 4.42, 7.97], [5.98, 5.96, 0.59], [5.61, 11.05, 11.72], [5.65, 4.56, 12.85], [1.72, 12.58, 1.13], [8.07, 6.5, 1.96], [13.5, 4.51, 3.41], [10.41, 11.4, 11.29], [8.2, 12.36, 10.68], [12.54, 7.53, 5.4], [0.44, 7.98, 4.45], [3.7, 6.52, 6.02], [6.84, 4.34, 6.07], [6.86, 9.75, 1.93], [7.05, 3.07, 2.44]], "Sb": [[9.54, 13.53, 3.41], [2.13, 14.09, 10.94], [4.73, 13.25, 7.99], [2.99, 10.42, 2.13], [1.71, 4.91, 0.0], [0.97, 7.71, 8.78], [8.25, 7.59, 10.34], [10.31, 8.04, 1.78], [7.25, 0.32, 7.19], [14.19, 12.05, 4.5], [2.88, 3.55, 9.59], [12.4, 6.58, 12.0], [11.66, 2.67, 14.18], [4.11, 0.98, 2.34]], "Se": [[6.44, 1.2, 1.13], [1.64, 12.57, 8.9], [8.5, 0.27, 9.56], [9.09, 5.39, 9.07], [9.12, 6.34, 12.54], [7.57, 2.35, 4.6], [5.45, 11.73, 1.34], [5.18, 4.57, 2.4], [6.6, 11.01, 9.51], [11.89, 12.95, 10.08], [3.25, 11.5, 12.21], [11.74, 12.07, 3.05], [3.16, 14.18, 0.16], [1.79, 5.23, 7.83], [5.58, 6.86, 7.6], [13.99, 3.31, 5.72], [6.13, 9.01, 12.74], [12.38, 8.76, 13.37], [3.51, 9.02, 9.23], [13.64, 13.8, 6.45], [4.53, 0.47, 10.13], [1.28, 5.9, 3.74], [11.48, 9.65, 5.61], [8.49, 7.55, 5.75], [9.59, 12.51, 6.66], [4.36, 4.02, 5.45], [11.03, 1.82, 7.66], [8.89, 4.26, 1.46], [0.68, 13.95, 2.87], [14.27, 9.9, 10.7], [12.67, 6.77, 7.69], [3.56, 0.65, 6.34], [6.43, 2.63, 8.28], [8.97, 9.79, 0.32], [6.89, 12.81, 12.63], [11.49, 5.87, 4.09]], "Te": [[7.34, 2.73, 12.16], [0.6, 1.76, 9.32], [0.09, 9.56, 2.43], [3.28, 11.73, 4.62], [1.06, 6.16, 11.81], [1.72, 9.13, 6.41], [5.11, 5.94, 10.77], [9.61, 13.67, 0.51], [10.56, 9.21, 9.78], [5.07, 8.07, 4.02], [3.59, 3.05, 13.35], [11.43, 1.7, 3.39], [12.23, 5.39, 0.29], [14.22, 12.1, 13.59], [3.63, 7.15, 0.49], [0.04, 2.09, 13.44], [7.92, 11.03, 4.1], [10.98, 2.44, 11.38]]}}, "density": {"method": "The volume that VASP's r²SCAN+rVV10 gave after the learned potential's quench.", "known_error": "It was about 4% under the measured density in 32 chalcogenide glasses and films.", "g_per_cm3": 5.1}, "thermal_conductivity": {"method": "Calculated by the harmonic theory of Allen and Feldman, in r²SCAN+rVV10 without spin, by our plane-wave PAW DFT code. That relaxed the cell's atoms again at its volume, to 0.003 eV/Å, and found its force constants by perturbation theory, at 300 eV and Γ. They were interpolated to 4×4×4 wavevectors, with the long-ranged forces of the Born charges. A mode's diffusivity sums its couplings to the others by the heat flux, and we gave that sum's delta function a Gaussian's standard deviation of 0.37 meV, which is four spacings of the lower half of the modes. The modes have Bose–Einstein statistics, and the structure is frozen at every temperature. Anharmonicity, the long free paths of sound waves, any electrons' heat and a film's interfaces are left out.", "known_error": "It usually reads low, and it failed its check on changes. For about 35 chalcogenide glasses and films at room temperature, it gave a median of about 0.75 of the measured value, and 0.6 to 1.15 for eight in ten. Most bulk selenides read about 0.7, as did Ge₂Sb₂Te₅, the best-measured film, while one laboratory's films and two Te-rich glasses mostly read high. It followed the changes among bulk Ge–Ga–Se glasses, but among like tellurides it did worse than assuming none. Other temperatures are unchecked, and many such glasses soften or crystallise below 600 K.", "cautions": ["Some of these results are doubtful; see the notes after them."], "at_300_k_w_per_m_k": 0.16, "along_x_y_and_z_at_300_k_w_per_m_k": [0.161, 0.177, 0.142], "by_temperature_w_per_m_k": {"100 K": 0.146, "150 K": 0.154, "200 K": 0.158, "250 K": 0.159, "300 K": 0.16, "400 K": 0.161, "500 K": 0.161, "600 K": 0.162}, "notes_on_the_results": {"cautions": ["In this cell, some interpolated modes away from Γ are imaginary, and are left out."]}}, "dielectric_response": {"method": "Perturbation theory in r²SCAN+rVV10 by our DFT code, on one shifted k-point, with the ions' part from the harmonic modes at Γ. One soft mode can dominate that part in a cell.", "known_error": "These weren't checked against measurements, and defect levels in a quenched cell's gap can inflate them. In 99 chalcogenide cells the electronic constant was a median 6% above that of a method in VASP, and the static one 9%. In this cell, the program warned that the k-points may be too few for this response.", "electronic_dielectric_constant": 13.1, "static_dielectric_constant": 32.5, "mean_born_charges_e": {"Ge": 2.18, "Sb": 2.92, "Se": -2.0, "Te": -1.78}}, "run_times": ["r²SCAN+rVV10 relaxation, perturbation theory with a field and Allen–Feldman sums in our DFT code (97 atoms): 1,320 s on 16 vCPUs (AMD EPYC)."]}